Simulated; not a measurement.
{"material": "Au(111) on SiO₂(111) (α-cristobalite structure)", "family": "metal films on oxides and halides", "design": {"metal": "Au(111)", "substrate": "cristobalite-SiO2(111)"}, "interface": "Au(111) on SiO₂(111) (α-cristobalite structure)", "metal_structure": "fcc", "model": "A clean film on a clean face, at 0 K. It is strained to a common cell with at least six of its atoms to a layer, and never to a smaller one or a multiple of that, even where the two lattices match, so it usually meets the face at many different sites. The work of adhesion is the work to part them, or twice the metal's surface energy if that is less. The contact angle follows from it by the Young–Dupré equation.", "method": "r²SCAN+rVV10 with PAW, in the DFT code. The learned potential PET-MAD searched for the face's reconstruction and the film's placing, and DFT relaxed the lowest that it found, with the ceramic's lower half held and the film's outer layers rigid. There is no dipole correction. The film was laid on two reconstructions. The first is from a search of the face's smallest cell, and the second is the lowest that fits this cell from further searches, of larger cells too. The work is counted from the more stable interface, which is the second, to the lower of the two bare slabs and of the two free films. The structures, the distances and the work before the sides relax are that interface's. Each material's crystal, the ceramic's surface energy and the metal's were calculated once beforehand, and aren't among this design's timed runs. The crystals are from the DFT code, and a surface energy whose method isn't given above is from the DFT code.", "check_against_measurements": {"summary": "The work of adhesion was compared with published wetting, mostly read at second hand (Harding 1970, Ogino 1973, Li 1992, Gladkikh 2015, and others). Nearly all is of liquid drops, whose works were divided by 0.78, the median ratio of the liquids' measured tensions to the calculated surface energies. On 46 pairs, changes were 0.73 J/m² off, against 0.84 for predicting none, but changes of substrate alone were no better than predicting none, and Fe, Co and Ni on silica came out about 1 J/m² too low. So the least change is supported only for a change of metal. A single contact angle, fitted to all pairs, does better, at 0.60. Pairs that reacted in the laboratory were left out, though some are allowed here, such as Ti on MgO. The angle was not scored, and the height and the barrier are unchecked. Three pairs that were found later, on Y₂O₃ and BaTiO₃, were missed by 0.4 to 0.6 J/m², and leave those figures nearly as they are. Only 16 of the listed crystals were compared, so the rest are unchecked, as are films of Sb, Bi and compounds.", "properties": {"work of adhesion": {"bar": "missed, with an error in a change of 0.73 J/m² where at most 0.45 was allowed, and 73% of signs right where 80% were needed", "least_change_taken_as_resolved": "0.8 J/m²"}}, "failed": {"a work of adhesion's change between two substrates": "an error in a change of 0.68 J/m², against a bar of 0.45 and 0.60 for predicting no change"}}, "known_limit": "The work to part is the strained film's, while the metal's surface energy is the unstrained one. The contact angle, the cap on the work of adhesion and any interface energy therefore mix the two, and may be biased where the strain changes the film's area by over 5%, as it does in this cell. The size of that bias wasn't calculated.", "warnings": ["To fit the cell, the film is strained by over 7% in one direction, far more than a thick film would hold. The work to part is that strained film's, while the metal's surface energy, which sets the contact angle and caps the work of adhesion, is the unstrained one."], "caution": "Some of these results are doubtful; see the notes after them.", "work_of_adhesion_J_per_m2": 0.28, "work_to_part_J_per_m2": 0.28, "work_to_part_before_sides_relax_J_per_m2": 0.28, "work_to_part_by_PET_MAD_J_per_m2": 0.04, "given_back_as_sides_relax_J_per_m2": {"film": 0.0, "ceramic": 0.0}, "contact_angle_degrees": null, "metal_surface_energy_J_per_m2": 1.22, "ceramic_surface_energy_mean_of_both_faces_J_per_m2": null, "first_layer_above_highest_ceramic_atom_angstrom": 2.82, "first_layer_to_nearest_ceramic_atom": {"Au–Si": {"least_angstrom": 3.76, "mean_angstrom": 4.24, "film_atoms": 13, "film_atoms_near_the_least": 7, "near_means_within_angstrom": 0.35}, "Au–O": {"least_angstrom": 2.86, "mean_angstrom": 3.52, "film_atoms": 13, "film_atoms_near_the_least": 5, "near_means_within_angstrom": 0.35}}, "in_the_top_angstrom_of_a_cell_of_the_bare_face": "6 O and 4 Si, over the 2 cells that the film spans, for the reconstruction under the film", "area_angstrom2": 105.0, "film_principal_strains": [0.0905, 0.0176], "angle_as_laid_between_film_shortest_in_plane_bond_and_face_shortest_repeat_degrees": 11.3, "k_mesh": [3, 2, 1], "electron_barrier_with_HSE06_edges_eV": 3.18, "ceramic_HSE06_gap_on_its_mesh_eV": 7.63, "barrier_range_over_the_middle_atoms_eV": 0.47, "barrier_definition": "The bulk's HSE06 conduction edge, lined up on the electrostatic potential at the slab's middle atoms, less the slab's r²SCAN+rVV10 Fermi level. The range is the span of those atoms' line-ups. That span is between single sites of a thin, relaxed slab, and isn't the mean's error. In 173 test designs the innermost atoms alone moved the mean by at most about 0.25 eV.", "crystals": ["SiO₂ is indexed in P41212, with a = 4.897 Å, c = 6.746 Å, as DFT relaxed it. It started from the Crystallography Open Database's entry 9009686, which PET-MAD relaxed first."], "structure_relaxed_by_PET_MAD": {"cell_angstrom": [[3.463, 7.583, 0.0], [-10.388, 7.583, 0.0], [0.0, 0.0, 32.343]], "elements": ["Si", "Si", "O", "O", "O", "O", "O", "O", "Si", "Si", "O", "O", "O", "O", "O", "O", "Si", "Si", "O", "O", "Si", "Si", "O", "O", "Si", "Si", "O", "O", "O", "O", "O", "O", "Si", "Si", "O", "O", "O", "O", "O", "O", "Si", "Si", "O", "O", "Si", "Si", "O", "O", "Si", "Si", "O", "O", "O", "O", "O", "O", "Si", "Si", "O", "O", "O", "O", "O", "O", "Si", "Si", "O", "O", "Si", "Si", "O", "O", "Si", "Si", "O", "O", "O", "O", "O", "O", "Si", "Si", "O", "O", "O", "O", "O", "O", "Si", "Si", "O", "O", "Si", "Si", "O", "O", "Au", "Au", "Au", "Au", "Au", "Au", "Au", "Au", "Au", "Au", "Au", "Au", "Au", "Au", "Au", "Au", "Au", "Au", "Au", "Au", "Au", "Au", "Au", "Au", "Au", "Au", "Au", "Au", "Au", "Au", "Au", "Au", "Au", "Au", "Au", "Au", "Au", "Au", "Au", "Au", "Au", "Au", "Au", "Au", "Au", "Au", "Au", "Au", "Au", "Au", "Au", "Au"], "positions_angstrom": [[-5.518, 10.136, 6.587], [-2.056, 2.553, 6.587], [-5.874, 11.367, 5.529], [-2.411, 3.784, 5.529], [-0.776, 6.009, 5.5], [-7.701, 6.009, 5.5], [-4.474, 8.885, 6.311], [-1.011, 1.303, 6.311], [-5.589, 12.96, 5.773], [-2.127, 5.378, 5.773], [-6.952, 9.458, 6.882], [-0.026, 9.458, 6.882], [-1.386, 3.483, 7.754], [-4.848, 11.066, 7.754], [-6.877, 13.843, 6.253], [-3.414, 6.26, 6.253], [3.191, 7.64, 7.12], [-3.734, 7.64, 7.12], [1.288, 3.142, 7.768], [-2.175, 10.724, 7.768], [-8.193, 9.394, 7.914], [-1.268, 9.394, 7.914], [-9.209, 8.147, 7.672], [-2.284, 8.147, 7.672], [0.019, 3.789, 8.517], [-3.444, 11.372, 8.517], [0.3, 5.366, 8.651], [-6.625, 5.366, 8.651], [2.214, 7.22, 8.347], [-4.711, 7.22, 8.347], [-7.479, 9.394, 9.36], [-0.554, 9.394, 9.36], [1.39, 6.3, 9.413], [-5.535, 6.3, 9.413], [-0.203, 3.077, 9.958], [-3.666, 10.66, 9.958], [2.387, 5.367, 10.265], [-4.538, 5.367, 10.265], [0.516, 7.231, 10.412], [-6.409, 7.231, 10.412], [-6.932, 8.723, 10.718], [-0.007, 8.723, 10.718], [-5.673, 12.137, 10.861], [-2.21, 4.555, 10.861], [-1.303, 3.244, 11.119], [-4.766, 10.826, 11.119], [-5.673, 9.515, 11.377], [-2.21, 1.932, 11.377], [-6.925, 12.921, 11.508], [-3.463, 5.339, 11.508], [-2.974, 6.813, 11.918], [-6.436, 14.396, 11.919], [-8.066, 8.683, 11.824], [-1.145, 8.689, 11.819], [-0.595, 3.444, 12.584], [-4.061, 11.029, 12.586], [-8.959, 7.784, 12.785], [-2.036, 7.788, 12.78], [-7.748, 12.294, 12.758], [-4.291, 4.71, 12.752], [-1.139, 6.927, 13.839], [-8.071, 6.919, 13.849], [0.554, 1.269, 13.574], [-2.916, 8.851, 13.568], [-0.105, 2.682, 13.918], [-3.57, 10.265, 13.917], [2.109, 6.17, 15.04], [-4.824, 6.169, 15.033], [-8.1, 12.257, 14.333], [-4.64, 4.674, 14.328], [1.006, 3.7, 14.594], [-2.456, 11.28, 14.593], [-1.138, 7.066, 15.457], [-8.063, 7.065, 15.466], [-7.014, 8.295, 15.829], [-0.089, 8.296, 15.826], [-1.329, 2.187, 14.9], [-4.791, 9.774, 14.906], [-6.725, 11.722, 15.017], [-3.26, 4.141, 15.004], [-5.652, 9.181, 16.157], [-2.191, 1.602, 16.154], [-1.142, 5.493, 16.076], [-4.604, 13.073, 16.092], [-4.833, 8.019, 16.99], [2.09, 8.025, 16.993], [-5.786, 10.587, 17.063], [-2.324, 3.01, 17.051], [-5.93, 12.095, 16.387], [-2.468, 4.516, 16.376], [-9.521, 7.589, 15.939], [-2.601, 7.586, 15.92], [-3.98, 6.825, 16.297], [2.947, 6.83, 16.305], [-3.512, 5.516, 17.199], [-6.975, 13.1, 17.211], [-13.253, 25.387, 19.987], [-14.043, 28.33, 19.987], [-9.489, 21.968, 19.996], [-10.29, 24.858, 19.989], [-11.076, 27.766, 19.98], [-15.364, 23.082, 19.97], [-5.793, 18.392, 19.999], [-6.603, 21.3, 19.996], [-7.386, 24.221, 19.99], [-11.664, 19.537, 19.994], [-12.461, 22.469, 19.986], [-7.894, 16.112, 19.985], [-8.701, 19.023, 20.0], [-13.73, 23.719, 22.241], [-14.521, 26.64, 22.232], [-10.004, 20.226, 22.226], [-10.809, 23.14, 22.231], [-11.602, 26.054, 22.228], [-12.397, 28.959, 22.229], [-6.267, 16.699, 22.245], [-7.066, 19.624, 22.253], [-7.86, 22.548, 22.254], [-8.66, 25.463, 22.254], [-12.92, 20.805, 22.25], [-4.935, 21.97, 22.224], [-9.2, 17.299, 22.235], [-14.203, 22.01, 24.476], [-15.002, 24.926, 24.476], [-10.474, 18.51, 24.476], [-11.273, 21.427, 24.476], [-12.072, 24.343, 24.476], [-12.871, 27.259, 24.476], [-6.745, 15.011, 24.476], [-7.544, 17.927, 24.476], [-8.343, 20.843, 24.476], [-9.142, 23.76, 24.476], [-9.941, 26.676, 24.476], [-5.413, 20.26, 24.476], [-6.212, 23.176, 24.476], [-13.315, 25.51, 26.843], [-14.114, 28.426, 26.843], [-9.586, 22.01, 26.843], [-10.385, 24.926, 26.843], [-11.184, 27.843, 26.843], [-15.446, 23.176, 26.843], [-5.857, 18.51, 26.843], [-6.656, 21.427, 26.843], [-7.455, 24.343, 26.843], [-11.717, 19.677, 26.843], [-12.516, 22.593, 26.843], [-7.988, 16.177, 26.843], [-8.787, 19.094, 26.843]]}, "structure_relaxed_by_DFT": {"cell_angstrom": [[3.463, 7.583, 0.0], [-10.388, 7.583, 0.0], [0.0, 0.0, 32.343]], "elements": ["Si", "Si", "O", "O", "O", "O", "O", "O", "Si", "Si", "O", "O", "O", "O", "O", "O", "Si", "Si", "O", "O", "Si", "Si", "O", "O", "Si", "Si", "O", "O", "O", "O", "O", "O", "Si", "Si", "O", "O", "O", "O", "O", "O", "Si", "Si", "O", "O", "Si", "Si", "O", "O", "Si", "Si", "O", "O", "O", "O", "O", "O", "Si", "Si", "O", "O", "O", "O", "O", "O", "Si", "Si", "O", "O", "Si", "Si", "O", "O", "Si", "Si", "O", "O", "O", "O", "O", "O", "Si", "Si", "O", "O", "O", "O", "O", "O", "Si", "Si", "O", "O", "Si", "Si", "O", "O", "Au", "Au", "Au", "Au", "Au", "Au", "Au", "Au", "Au", "Au", "Au", "Au", "Au", "Au", "Au", "Au", "Au", "Au", "Au", "Au", "Au", "Au", "Au", "Au", "Au", "Au", "Au", "Au", "Au", "Au", "Au", "Au", "Au", "Au", "Au", "Au", "Au", "Au", "Au", "Au", "Au", "Au", "Au", "Au", "Au", "Au", "Au", "Au", "Au", "Au", "Au", "Au"], "positions_angstrom": [[-5.518, 10.136, 6.587], [-2.056, 2.553, 6.587], [-5.874, 11.367, 5.529], [-2.411, 3.784, 5.529], [-0.776, 6.009, 5.5], [-7.701, 6.009, 5.5], [-4.474, 8.885, 6.311], [-1.011, 1.303, 6.311], [-5.589, 12.96, 5.773], [-2.127, 5.378, 5.773], [-6.952, 9.458, 6.882], [-0.026, 9.458, 6.882], [-1.386, 3.483, 7.754], [-4.848, 11.066, 7.754], [-6.877, 13.843, 6.253], [-3.414, 6.26, 6.253], [3.191, 7.64, 7.12], [-3.734, 7.64, 7.12], [1.288, 3.142, 7.768], [-2.175, 10.724, 7.768], [-8.193, 9.394, 7.914], [-1.268, 9.394, 7.914], [-9.209, 8.147, 7.672], [-2.284, 8.147, 7.672], [0.019, 3.789, 8.517], [-3.444, 11.372, 8.517], [0.3, 5.366, 8.651], [-6.625, 5.366, 8.651], [2.214, 7.22, 8.347], [-4.711, 7.22, 8.347], [-7.479, 9.394, 9.36], [-0.554, 9.394, 9.36], [1.39, 6.3, 9.413], [-5.535, 6.3, 9.413], [-0.203, 3.077, 9.958], [-3.666, 10.66, 9.958], [2.387, 5.367, 10.265], [-4.538, 5.367, 10.265], [0.516, 7.231, 10.412], [-6.409, 7.231, 10.412], [-6.932, 8.723, 10.718], [-0.007, 8.723, 10.718], [-5.673, 12.137, 10.861], [-2.21, 4.555, 10.861], [-1.303, 3.244, 11.119], [-4.766, 10.826, 11.119], [-5.673, 9.515, 11.377], [-2.21, 1.932, 11.377], [-6.925, 12.921, 11.508], [-3.463, 5.339, 11.508], [-2.978, 6.818, 11.902], [-6.442, 14.401, 11.901], [-8.074, 8.68, 11.811], [-1.149, 8.682, 11.81], [-0.591, 3.449, 12.574], [-4.055, 11.033, 12.575], [-8.966, 7.783, 12.783], [-2.041, 7.784, 12.783], [-7.742, 12.279, 12.744], [-4.279, 4.696, 12.744], [-1.154, 6.921, 13.837], [-8.082, 6.914, 13.836], [0.54, 1.27, 13.553], [-2.928, 8.852, 13.55], [-0.108, 2.684, 13.916], [-3.571, 10.268, 13.916], [2.11, 6.169, 15.009], [-4.814, 6.168, 15.01], [-8.094, 12.254, 14.327], [-4.629, 4.67, 14.328], [1.01, 3.697, 14.579], [-2.45, 11.278, 14.578], [-1.138, 7.06, 15.465], [-8.064, 7.055, 15.463], [-7.014, 8.291, 15.798], [-0.088, 8.295, 15.803], [-1.327, 2.188, 14.888], [-4.79, 9.775, 14.891], [-6.72, 11.715, 14.997], [-3.254, 4.133, 14.997], [-5.652, 9.177, 16.148], [-2.188, 1.599, 16.15], [-1.142, 5.486, 16.066], [-4.607, 13.063, 16.067], [-4.836, 8.015, 16.965], [2.093, 8.017, 16.966], [-5.791, 10.581, 17.036], [-2.318, 3.004, 17.034], [-5.935, 12.089, 16.379], [-2.47, 4.512, 16.38], [-9.526, 7.583, 15.914], [-2.602, 7.586, 15.914], [-3.979, 6.82, 16.292], [2.946, 6.821, 16.29], [-3.519, 5.509, 17.179], [-6.985, 13.09, 17.175], [-13.246, 25.361, 20.011], [-14.018, 28.324, 20.028], [-9.471, 21.964, 19.998], [-10.287, 24.85, 19.986], [-11.067, 27.761, 19.971], [-15.357, 23.071, 19.973], [-5.782, 18.379, 19.984], [-6.596, 21.283, 19.98], [-7.39, 24.186, 19.984], [-11.659, 19.501, 20.003], [-12.457, 22.439, 20.003], [-7.887, 16.097, 20.008], [-8.673, 19.022, 20.011], [-13.726, 23.698, 22.216], [-14.524, 26.622, 22.204], [-10.001, 20.226, 22.188], [-10.805, 23.138, 22.194], [-11.594, 26.056, 22.193], [-12.378, 28.96, 22.206], [-6.256, 16.702, 22.214], [-7.048, 19.62, 22.22], [-7.849, 22.532, 22.225], [-8.655, 25.439, 22.223], [-12.912, 20.778, 22.22], [-4.942, 21.966, 22.197], [-9.208, 17.302, 22.195], [-14.211, 22.016, 24.394], [-15.01, 24.932, 24.394], [-10.482, 18.516, 24.394], [-11.281, 21.432, 24.394], [-12.08, 24.349, 24.394], [-12.879, 27.265, 24.394], [-6.753, 15.016, 24.394], [-7.552, 17.933, 24.394], [-8.351, 20.849, 24.394], [-9.15, 23.765, 24.394], [-9.95, 26.682, 24.394], [-5.421, 20.266, 24.394], [-6.22, 23.182, 24.394], [-13.323, 25.515, 26.761], [-14.122, 28.432, 26.761], [-9.594, 22.016, 26.761], [-10.393, 24.932, 26.761], [-11.192, 27.848, 26.761], [-15.454, 23.182, 26.761], [-5.865, 18.516, 26.761], [-6.664, 21.432, 26.761], [-7.464, 24.349, 26.761], [-11.725, 19.682, 26.761], [-12.524, 22.599, 26.761], [-7.996, 16.183, 26.761], [-8.795, 19.099, 26.761]]}, "notes_on_the_results": {"warnings": ["The face's reconstructions come from short searches, so the film or the bare face may prefer yet another."], "why_null": "Values of ceramic_surface_energy_mean_of_both_faces_J_per_m2 and contact_angle_degrees that aren't known to be sound are left out."}, "run_times": ["search of a film's placings with PET-MAD (148 atoms): 112 s on 16 vCPUs (AMD EPYC).", "r²SCAN+rVV10 relaxation of a slab, 5 runs (52 to 148 atoms): 54 to 601 s each on 16 vCPUs (AMD EPYC, Intel Xeon).", "r²SCAN+rVV10 single point of a bare slab, 2 runs (96 atoms): 68 to 76 s each on 16 vCPUs (Intel Xeon).", "r²SCAN+rVV10 single point of a bare film in the DFT code, 2 runs (52 atoms): 53 to 108 s each on 16 vCPUs (Intel Xeon).", "r²SCAN+rVV10 single point of a joined cell, 2 runs (148 atoms): 86 to 154 s each on 16 vCPUs (AMD EPYC, Intel Xeon).", "r²SCAN+rVV10 single point of a crystal (12 atoms): 40 s on 16 vCPUs (Intel Xeon).", "HSE06 single point of a crystal (12 atoms): 16 s on 16 vCPUs (Intel Xeon).", "search of a film's placings with PET-MAD (148 atoms): 107 s on 16 vCPUs (AMD EPYC).", "r²SCAN+rVV10 relaxation of a joined cell (148 atoms): 179 s on 16 vCPUs (AMD EPYC).", "r²SCAN+rVV10 relaxation of a bare slab, 2 runs (96 atoms): 90 to 165 s each on 16 vCPUs (Intel Xeon).", "r²SCAN+rVV10 relaxation of a bare film in the DFT code, 2 runs (52 atoms): 79 to 224 s each on 16 vCPUs (Intel Xeon)."]}